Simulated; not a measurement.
{"formula": "Mg6GaSn5", "space_group": "P2/m", "property": "optical response and colour of a metal", "method": {"name": "r²SCAN", "program": "dft", "known_error": "In our tests on 21 metals, its reflectance near 633 nm missed the measured one by 4 percentage points in the median, but by 19 to 28 in copper, TiN and AuAl₂, and in an earlier test by 38 in VN."}, "notes": ["The spectrum is that of independent particles, without local fields or spin–orbit coupling. The free electrons' damping isn't calculated, but taken as 0.1 eV. The transitions between bands are smeared by 0.1 eV, and their lifetimes, which would smooth peaks and dips, are left out.", "A reflectance is a flat surface's at normal incidence, and the colour is that of its mirror reflection in daylight. They and ε are means over polarisations. The film is free-standing and has that mean ε, and the sunlight is AM1.5G. The sphere is far smaller than the wavelength, and a value for a range is a mean over photon energy. The dip is the lowest clear local minimum from 390 to 750 nm, and its place is only rough.", "The lowest plasmon is taken as the first energy at which ε₁ rises through zero with an ε₂ under 2, or under 5 if that zero is sharp. The strongest peak of energy loss can lie far higher. Over 8 eV ε₁ often grazes zero, so the plasmon can be many eV wide, and another zero could have counted. Its energy hasn't been tested against measurement.", "The remaining notes are on the crystal's structure and ground state.", "r²SCAN puts grey tin, the reference for Sn, about 0.1 eV per atom too far below white tin, the metal (against the real difference in Mehl et al., arXiv:2010.07168). So a metal's formation energy can be about 0.1 eV too high for each Sn atom, as our fit to measured intermetallics also finds, with a wide scatter. That changes its energy above the hull only where elemental Sn is a competing phase."], "structure": {"cell": {"a": 5.354, "b": 6.566, "c": 7.774, "beta": 95.02}, "sites": [["Mg", "2i", 0, 0.2441, 0], ["Mg", "4o", 0.3346, 0.245, 0.6748], ["Ga", "1d", 0.5, 0, 0], ["Sn", "1e", 0.5, 0.5, 0], ["Sn", "2m", 0.1727, 0, 0.3295], ["Sn", "2n", 0.1679, 0.5, 0.3361]], "relaxed_in": "r²SCAN", "starting_structure": "a calculated one from the Alexandria database"}, "values": {"unscreened_plasma_energy_of_free_electrons_eV": 8.86, "least_unscreened_plasma_energy_over_polarisations_eV": 7.69, "polarisation_of_plasmon_and_onset": "in the direction in which the crystal conducts best", "lowest_plasmon_eV": 12.89, "interband_onset_eV": null, "reflectance_percent": {"450 nm": 72, "550 nm": 71, "633 nm": 70, "650 nm": 69}, "permittivity_at_633_nm": {"ε1": -4.8, "ε2": 14}, "dip_in_reflectance": {"wavelength_nm": 700, "reflectance_percent": 68}, "interband_ε2": {"0.5 eV": 66, "0.75 eV": 29, "1 eV": 11, "1.25 eV": 5.9, "1.5 eV": 4.0, "2 eV": 16, "3 eV": 17, "5 eV": 2.3}, "plasmonic_quality_−ε1/ε2_at_633_nm": 0.35, "colour_CIELAB": {"L*": 88, "a*": -1, "b*": 0, "C*": 2}, "sunlight_absorbed_by_an_opaque_piece_percent": 18, "daylight_through_a_10_nm_film_percent": 17, "width_of_hyperbolic_range_eV": 0.24, "absorption_of_a_small_sphere_in_water_um2_per_um3": {"400 to 700 nm": 9.7, "700 to 1350 nm": 3.3}, "mean_interband_ε2_from_800_to_2500_nm": 20}, "ground_state": {"method": "r²SCAN", "program": "dft", "energy_above_hull_meV_per_atom": 119, "magnetic_order": "none"}, "notes_on_the_results": {"notes": ["The free electrons' plasma energy is 8.86 eV (9.9 at 33° from c, 8.8 along b and 7.7 at 38° from a). The plasmon is given for light polarised in the direction in which the crystal conducts best. With the transitions between bands, the lowest plasmon lies at 12.89 eV, where that polarisation's ε₁ rises through zero and ε₂, with the free electrons' part, is 0.11.", "Up to 8 eV, the mean ε₂ of the transitions between bands has local peaks of 26 at 2.2 eV and 17 at 3.0 eV. For light polarised in the direction in which the crystal conducts best, the ε₂ of the transitions between bands is already over 1 at 0.3 eV, the lowest energy that is looked at, so no onset is given. A clear window, in which it stays under 1 just above the plasmon, is looked for only where the plasmon lies under 5 eV.", "At 633 nm, by axis, ε is −20 + 12i at 33° from c, −20 + 12i along b and 25 + 17i at 38° from a. Depending on the polarisation, the reflectance runs from 50 to 81%, a contrast of 31 points.", "Between 0.5 and 5 eV, a small sphere of it in water absorbs with its most prominent peak at 1.62 eV, where its cross-section for each volume is 14 μm² per μm³ and ε is −3.3 + 4.3i for the polarisation that absorbs most. By 5 eV that cross-section has risen further, to 66. The sphere's plasmon needs ε₁ near −3.5 and a small ε₂.", "From 1.76 eV to 2.00 eV the crystal is hyperbolic: ε₁ is negative for one polarisation and positive for another, and in both larger in size than ε₂. The loss matters least at 1.88 eV, where ε is −22 + 11i along b and 16 + 8.7i at 38° from a. Its lower end is set by the positive ε₁, and just beyond it ε is 4.9 + 5.0i at 38° from a. Its upper end is set by the positive ε₁, and just beyond it ε is 27 + 28i at 38° from a."]}, "run_times": {"this_property": ["r²SCAN single point with independent-particle optics (12 atoms, 224 k-points, 151 bands, k·p interpolation between the k-points): 1.8 min on 16 vCPUs (AMD EPYC)."]}}